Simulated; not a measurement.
{"guest": "B", "face": "CsCl-type RuSi(110)", "about": "B in place of Ru, from the face inwards. That bears on whether it gathers at the face of a growing film of RuSi, or is buried in it. The face was cut from the crystal with a = 2.93 Å, with Ru and Si outermost.", "method": "Plane-wave PAW DFT in VASP 6.6.1, with its usual datasets at 450 eV. rev-vdW-DF2 made the structures, from the proposals of the learned potential PET-MAD. RPBE, BEEF-vdW and r²SCAN+rVV10 are single points on those, with all lengths scaled to each one's own lattice. The face is an ideal one, in a small cell with no other defect, and energies are electronic unless they say otherwise. The slab is Ru36Si36, 10.4 Å thick with its lowest 24 atoms held, in a cell of 0.73 nm² by 23.9 Å. Its k-mesh is 3×3 for structures and 4×4 shifted for energies, which are extrapolated from a Gaussian smearing of 0.2 eV, and have a dipole correction. The slab's runs have no spin, and each state was tested for a magnet from one start in rev-vdW-DF2. Against rev-vdW-DF2's, lengths are +0.6% in RPBE, +0.3% in BEEF-vdW, -0.6% in r²SCAN+rVV10. The guest is counted from BH3 less 3/2 H2, in the gas, and the atom that it replaces from solid Ru, which needn't be in equilibrium with this compound.", "search": "One Ru atom was replaced in each of 3 of its planes. At each site, PET-MAD relaxed 32 starts up to 1.5 Å off the site, and DFT the lowest one or two that stayed within 2.4 Å of it and left the other atoms on theirs. Any structure in which whole planes of the film had slid was set aside, even if lower, since these values are for the unfaulted film. The guest may be lower between the atoms, on top of the face, or where a neighbour has filled the site, none of which is sought here, and nor is any barrier.", "known_errors": ["Our check against measurements, mostly quoted ones, had only lone atoms in pure metals, with no halogen and only two on a lattice site. It added the interstitials' zero-point energies. For the deepest H's energy against the enthalpy of solution in the bulk, in 14 cases (H), rev-vdW-DF2 was off by a mean 0.11 eV (24% of their mean size), and by 21% in the changes between them, which met our mark. The first figure is 42% in RPBE, 52% in BEEF-vdW and 23% in r²SCAN+rVV10. For the face's state against the deepest, beside the enthalpy of segregation, in 15 cases (C, S, Si and H), rev-vdW-DF2 was off by a mean 0.29 eV (23% of their mean size), and by 56% in the changes between them, which missed our mark. The first figure is 25% in RPBE, 25% in BEEF-vdW and 30% in r²SCAN+rVV10. Those on a lattice site were off by 0.70 eV (50%) and 0.75 eV (79%), against measurements that we had marked beforehand as weak.", "In random samples, the differences between a case's states and tops moved by a mean 0.01 eV (1% of their mean size) and at most 0.10 eV, in 174 cases, with two more k-points each way in rev-vdW-DF2. Lone atoms' formation energies then moved by a mean 0.01 eV (1% of their mean size) and at most 0.14 eV, in 171 cases. The Bader charges' grid wasn't tested.", "Our DFT code, a second code with its own datasets, differed on the energies between states and tops by a mean 0.02 eV (1% of their mean size) and at most 0.14 eV, in 122 cases, and in r²SCAN+rVV10 by a mean 0.02 eV (1% of their mean size) and at most 0.15 eV, in 122 cases. It didn't repeat the formation energies.", "On lattice sites, a larger slab moved those differences in rev-vdW-DF2 by a mean 0.11 eV (13% of their mean size) and at most 0.53 eV, in 18 cases, and the formation energies by a mean 0.09 eV (5% of their mean size) and at most 0.59 eV, in 20 cases.", "Between the atoms, a larger slab moved those differences in rev-vdW-DF2 by a mean 0.08 eV (4% of their mean size) and at most 0.37 eV, in 9 cases, and the formation energies by a mean 0.05 eV (4% of their mean size) and at most 0.20 eV, in 9 cases.", "With three times the starts, on the same potential, 1 of 119 states and 1 of 15 tops were new or over 0.05 eV lower."], "sites": [{"site_under_the_outermost_atoms_Å": 0.2, "the_guest_lies": "beside or over the vacancy, rather than in it", "formation_energy_eV": {"rev-vdW-DF2": 1.11, "RPBE": 1.46, "BEEF-vdW": 1.52, "r²SCAN+rVV10": 1.49, "range": "0.41 eV, 29% of their mean size", "signs": "agree"}, "energy_over_that_at_4.2_Å_eV": {"rev-vdW-DF2": -1.57, "RPBE": -1.44, "BEEF-vdW": -1.54, "r²SCAN+rVV10": -1.77, "range": "0.33 eV, 21% of their mean size", "signs": "agree"}, "in_rev-vdW-DF2": {"move_off_the_site_Å": 1.97, "height_over_the_clean_face's_outermost_atoms_Å": -0.73, "nearest_neighbours_Å": {"Si": [2.04, 2.04], "Ru": [2.07, 2.14, 2.31]}, "bader_charge_e": -0.69, "largest_move_of_a_film_atom_Å": 1.07, "it_and_its_neighbours_Å": "B 0.00 0.00 -0.73; Si -0.81 -1.00 0.85; Si 1.45 0.42 -2.11; Ru -1.05 1.01 -2.20; Ru 1.77 -1.08 -0.19; Ru -0.21 -1.80 -2.15"}}, {"site_under_the_outermost_atoms_Å": 2.2, "the_guest_lies": "beside or over the vacancy, rather than in it", "formation_energy_eV": {"rev-vdW-DF2": 1.67, "RPBE": 1.94, "BEEF-vdW": 2.09, "r²SCAN+rVV10": 2.05, "range": "0.42 eV, 22% of their mean size", "signs": "agree"}, "energy_over_that_at_4.2_Å_eV": {"rev-vdW-DF2": -1.01, "RPBE": -0.97, "BEEF-vdW": -0.97, "r²SCAN+rVV10": -1.21, "range": "0.24 eV, 23% of their mean size", "signs": "agree"}, "in_rev-vdW-DF2": {"move_off_the_site_Å": 1.32, "height_over_the_clean_face's_outermost_atoms_Å": -1.29, "nearest_neighbours_Å": {"Ru": [2.07, 2.1, 2.12], "Si": [2.21, 2.32, 2.33]}, "bader_charge_e": -0.08, "largest_move_of_a_film_atom_Å": 0.85, "it_and_its_neighbours_Å": "B 0.00 0.00 -1.29; Ru -1.79 0.19 -0.25; Ru 1.27 1.30 -0.24; Ru 0.66 -1.80 -2.18; Si 0.39 -1.00 0.64; Si 2.15 0.13 -2.15; Si -1.76 -1.25 -2.16"}}, {"site_under_the_outermost_atoms_Å": 4.2, "the_guest_lies": "beside or over the vacancy, rather than in it", "formation_energy_eV": {"rev-vdW-DF2": 2.68, "RPBE": 2.91, "BEEF-vdW": 3.06, "r²SCAN+rVV10": 3.26, "range": "0.58 eV, 19% of their mean size", "signs": "agree"}, "in_rev-vdW-DF2": {"move_off_the_site_Å": 1.9, "height_over_the_clean_face's_outermost_atoms_Å": -3.23, "nearest_neighbours_Å": {"Si": [1.88, 1.88], "Ru": [2.13, 2.13, 2.24]}, "bader_charge_e": -1.21, "largest_move_of_a_film_atom_Å": 0.48, "it_and_its_neighbours_Å": "B 0.00 0.00 -3.23; Si -1.36 -0.40 -4.46; Si 1.12 0.45 -1.78; Ru 0.32 1.83 -4.27; Ru -0.62 -1.72 -2.13; Ru -1.62 1.11 -2.15"}}], "run_times": ["rev-vdW-DF2 single points on a crystal at several volumes in VASP, 2 runs (2 atoms): 370 s each on 16 vCPUs (AMD EPYC).", "RPBE single points on a crystal at several volumes in VASP, 2 runs (2 atoms): 31 to 45 s each on 16 vCPUs (AMD EPYC).", "BEEF-vdW single points on a crystal at several volumes in VASP, 2 runs (2 atoms): 384 to 431 s each on 16 vCPUs (AMD EPYC).", "r²SCAN+rVV10 single points on a crystal at several volumes in VASP, 2 runs (2 atoms): 89 to 132 s each on 16 vCPUs (AMD EPYC).", "a search with the learned potential PET-MAD, 4 runs (72 atoms): 59 to 89 s each on 16 vCPUs (AMD EPYC, Intel Xeon).", "rev-vdW-DF2 relaxation of a slab in VASP, with the learned potential PET-MAD choosing the steps, 7 runs (72 atoms): 981 to 1,639 s each on 16 vCPUs (AMD EPYC, Intel Xeon).", "rev-vdW-DF2 single point on a slab in VASP, with Bader's charges by critic2, 5 runs (72 atoms): 451 to 831 s each on 16 vCPUs (AMD EPYC).", "RPBE, BEEF-vdW and r²SCAN+rVV10 single points on a slab in VASP, 4 runs (72 atoms): 2,206 to 3,371 s each on 16 vCPUs (AMD EPYC).", "rev-vdW-DF2 test for spin in VASP, 4 runs (72 atoms): 1,651 to 4,299 s each on 16 vCPUs (AMD EPYC).", "rev-vdW-DF2 relaxation of a molecule, and its single points in four functionals, in VASP, 2 runs (2 to 4 atoms): 132 to 462 s each on 16 vCPUs (AMD EPYC)."]}